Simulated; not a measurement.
{"property": "formation energy and charge levels of a defect in a 2D semiconductor or insulator", "host": "monolayer MoTe₂ (2H)", "formula": "MoTe2", "defect": "an interstitial of C inside the layer", "symbol": "C_i", "series": ["Interstitials in monolayer MoTe₂, with what is put in changing", "Monolayers with C as an interstitial, with the host changing"], "method": "Plane-wave PAW DFT in our DFT code, on a free-standing monolayer that repeats only in its plane, with no symmetry and no vibrations. r²SCAN+rVV10 made 90 rough relaxations in a cell of 36 sites at one k-point, from different sites, remade bonds, random moves and net spins, and from the lowest neutral shapes among 120 relaxations in the learned potential PET-MAD and in another. r²SCAN+rVV10 relaxed the lowest few at each charge in the main cell of 108 sites at Γ, and HSE06, which has no dispersion here, relaxed the lowest few of those, and each charge's shape at the next. r²SCAN+rVV10 also tried HSE06's lowest. rev-vdW-DF2 relaxed only r²SCAN+rVV10's lowest, or failing that HSE06's. Each of these three functionals has its own lattice, which is held. Forces were brought under 0.025 eV/Å. The charges from −2 to +2 were tried. The screened hybrid is a single point on HSE06's structure. It is r²SCAN with a share of exact exchange that follows the sheet's calculated screening, from 5% at short range to 100% at long range. Spin–orbit coupling is only in the values that name it, which are single points with any moment along the normal. Each listed charge's lowest state in the main cell was tested by our DFT code's search for lower electronic states. A charged cell is corrected to a lone defect by our own form of the dielectric-slab correction (after Komsa and others, Phys. Rev. X 4, 031044), with r²SCAN+rVV10's static polarisabilities and the far atoms' potentials.", "lab_check_and_known_error": "This kind missed its lab check for levels, sites and ionisation energies, and passed it for the type of doping. The levels were measured by tunnelling in Mo and W dichalcogenides on substrates, while these sheets are free, and are themselves uncertain by 0.1 to 0.35 eV. With spin–orbit shifts added, HSE06's one-electron levels missed 21 measured depths by 0.30 eV on average (14% of the gap, against a mark of 10%), mostly by being shallower, and ordered 87% of clearly different pairs rightly. Its charge transition levels missed 12 by 0.29 eV (15%), the screened hybrid's by 0.27 (14%), and both ordered only 55% rightly. HSE06 had the measured type of doping in 24 of 26 cases, and the site, shape or spin in 10 of 14, some of them measured on thicker crystals, and two hosts' ionisation energies missed by 3% on average. Before doubtful measurements were set aside those were 25 of 29, 10 of 15 and, for three hosts, 6%. No formation energy was checked against a measurement. In r²SCAN+rVV10, and mostly in Mo and W dichalcogenides, a cell about twice as large moved formation energies and levels by 0.02 eV on average (under 1% of the mean energy or gap), though a shallow carrier's can move by 0.2. In that functional VASP repeated 49 formation energies to 0.02 eV on average (0.7% of their mean size), and 99 levels to under 0.01 eV (0.3% of the gap). In 59 cases from across this kind, a search with three times the starts found an HSE06 state that was over 0.1 eV lower (4% of a typical gap) at 10 of 195 charges, by up to 0.85 eV, though at none in a Mo or W dichalcogenide.", "definitions": "A defect counts as named while its guests stay near their sites and no other atom leaves its own by most of a bond. Other defects of the same atoms, such as swaps, weren't searched in full. Charge transition levels are thermodynamic, between the lowest shapes and spins found at each charge, and include the weakly screened energy of charging a sheet in vacuum. Of the band gaps, only the screened hybrid's and G₀W₀'s have that energy too, so a level just beyond another method's edge (a negative depth) can be inside a free sheet's gap. The screened hybrid's depths can be a few tenths of an eV too large, as its gap is mostly wider than G₀W₀'s and lacks spin–orbit coupling. A substrate or a dielectric would narrow the gap, and make donors and acceptors shallower. A carrier spreads over the cell if its mean weight on the outer half of the atoms is over 60% of that on all. A charge that is only such a carrier isn't counted, and a method that doesn't hold a charge has no value for its levels. A defect that is positive at mid-gap acts as a donor, and one that is negative as an acceptor, while a neutral one may still be a deep trap. There two charges are given where a level lies within 0.1 eV, and a neutral defect's spread carrier counts as given up. The screening length is 2π times the in-plane polarisability. One-electron levels are Kohn–Sham eigenvalues above that method's valence band, aligned by the far atoms with no charge correction. They're among the ten bands on either side of the last filled one, less those that spread over the cell. Without spin or spin–orbit coupling each holds two electrons. HSE06's solid reservoirs have r²SCAN+rVV10's cells, which are scaled to its own minimum unless they hold layers, chains or molecules. In a limit that is rich in one of the host's elements, the monolayer sets the other's, and no further compound is considered. A method in which the monolayer is unstable against its elements has no such limits. Heights count from the bent sheet, and nearest atoms are in Å from the defect's middle, with z along the normal. Moments are Hirshfeld's. A small v is a vacancy.", "notes": ["C_i(-1) has opposed moments in HSE06, which favours them, so it may be a broken-symmetry stand-in for the true spin state. Its largest moment is 0.8 μB there, and 0.5 in r²SCAN+rVV10.", "C_i(-2) has opposed moments in HSE06, which favours them, so it may be a broken-symmetry stand-in for the true spin state. Its largest moment is 0.8 μB there, and 0.0 in r²SCAN+rVV10, where a search found a state only 13 meV lower, probably with moments.", "In the screened hybrid the charge +2 is stable over less than 0.15 eV, which is within the method's error."], "host_values": {"lattice_constants_Å": {"HSE06": [3.512], "r²SCAN+rVV10": [3.54], "rev-vdW-DF2": [3.538]}, "bonds_in_HSE06_Å": {"Mo–Te": [2.7]}, "band_gap_eV": {"HSE06": 1.57, "screened hybrid": 1.9, "r²SCAN+rVV10": 1.17, "rev-vdW-DF2": 1.11, "r²SCAN+rVV10 with spin–orbit coupling": 1.04, "G₀W₀ from r²SCAN, on HSE06's structure": 1.67}, "valence_band_from_the_vacuum_eV": {"HSE06": -5.22, "screened hybrid": -5.4, "r²SCAN+rVV10": -5.08, "rev-vdW-DF2": -5.08, "r²SCAN+rVV10 with spin–orbit coupling": -4.95}, "static_screening_length_in_r²SCAN+rVV10_Å": 67.6, "carriers_trapped_by_the_perfect_sheet": {"about": "In the same cells and methods, the sheet with no defect was searched for a pair of holes or of electrons that traps itself, from joined atoms and broken bonds, and in HSE06 for a single carrier, from a few distortions. A positive depth means that they are lower trapped than in the band, and a negative one that the state is metastable. No barrier to trapping was calculated, and none of this was checked against a measurement.", "states": [{"carriers": "an electron", "structure_in_HSE06": "No bond is made or broken. The largest moment is 0.78 μB, on Mo.", "transition": "(0/-1)", "below_the_conduction_band_eV": {"HSE06": -0.06, "screened hybrid": 0.02}}, {"carriers": "two electrons", "structure_in_HSE06": "No bond is made or broken. The largest moment is 0.80 μB, on Mo.", "transition": "(0/-2)", "below_the_conduction_band_eV": {"HSE06": -0.33, "screened hybrid": -0.24}}]}, "formation_energy_eV_per_formula_unit": {"HSE06": -1.0, "r²SCAN+rVV10": -0.66, "rev-vdW-DF2": -0.53}}, "formation_energy_when_neutral_eV": {"from graphite": {"HSE06": 2.77, "r²SCAN+rVV10": 2.73, "rev-vdW-DF2": 2.5}}, "energy_released_as_the_free_neutral_atom_joins_the_sheet_eV": {"HSE06": 4.92, "r²SCAN+rVV10": 4.98, "rev-vdW-DF2": 5.31}, "charge_with_the_Fermi_level_at_mid_gap": {"HSE06": "0", "screened hybrid": "0", "r²SCAN+rVV10": "0", "rev-vdW-DF2": "0"}, "charges_stable_within_the_gap": {"HSE06": [1, 0], "screened hybrid": [2, 1, 0]}, "charge_transition_levels": [{"transition": "(+2/+1)", "from_the_vacuum_eV": {"HSE06": -5.31, "screened hybrid": -5.29, "r²SCAN+rVV10": -5.33, "rev-vdW-DF2": -5.35, "r²SCAN+rVV10 with spin–orbit coupling": -5.32}, "above_the_valence_band_eV": {"HSE06": -0.1, "screened hybrid": 0.1, "r²SCAN+rVV10": -0.26, "rev-vdW-DF2": -0.27, "r²SCAN+rVV10 with spin–orbit coupling": -0.37}, "below_the_conduction_band_eV": {"HSE06": 1.67, "screened hybrid": 1.8, "r²SCAN+rVV10": 1.43, "rev-vdW-DF2": 1.37, "r²SCAN+rVV10 with spin–orbit coupling": 1.41}}, {"transition": "(+1/0)", "from_the_vacuum_eV": {"HSE06": -4.99, "screened hybrid": -4.94, "r²SCAN+rVV10": -4.99, "rev-vdW-DF2": -5.05, "r²SCAN+rVV10 with spin–orbit coupling": -4.97}, "above_the_valence_band_eV": {"HSE06": 0.23, "screened hybrid": 0.46, "r²SCAN+rVV10": 0.09, "rev-vdW-DF2": 0.03, "r²SCAN+rVV10 with spin–orbit coupling": -0.02}, "below_the_conduction_band_eV": {"HSE06": 1.34, "screened hybrid": 1.45, "r²SCAN+rVV10": 1.09, "rev-vdW-DF2": 1.08, "r²SCAN+rVV10 with spin–orbit coupling": 1.06}}, {"transition": "(0/-1)", "caution": "Some of these results are doubtful; see the notes after them.", "from_the_vacuum_eV": {"HSE06": -3.49, "screened hybrid": -3.39, "r²SCAN+rVV10": -3.49, "rev-vdW-DF2": -3.52, "r²SCAN+rVV10 with spin–orbit coupling": -3.48}, "above_the_valence_band_eV": {"HSE06": 1.73, "screened hybrid": 2.01, "r²SCAN+rVV10": 1.59, "rev-vdW-DF2": 1.56, "r²SCAN+rVV10 with spin–orbit coupling": 1.47}, "below_the_conduction_band_eV": {"HSE06": -0.16, "screened hybrid": -0.1, "r²SCAN+rVV10": -0.41, "rev-vdW-DF2": -0.45, "r²SCAN+rVV10 with spin–orbit coupling": -0.43}, "notes_on_the_results": {"caution": ["In HSE06 and the screened hybrid the perfect sheet's own level for trapped electrons is deeper than this one or within 0.2 eV of it, so in this step the defect holds them little better, if at all. At the charge -1 the carrier is lower when spread over the cell in r²SCAN+rVV10, where a higher state that holds it is counted."]}}, {"transition": "(-1/-2)", "caution": "Some of these results are doubtful; see the notes after them.", "from_the_vacuum_eV": {"HSE06": -3.45, "screened hybrid": -3.4, "r²SCAN+rVV10": -3.4, "rev-vdW-DF2": -3.46, "r²SCAN+rVV10 with spin–orbit coupling": -3.38}, "above_the_valence_band_eV": {"HSE06": 1.76, "screened hybrid": 2.0, "r²SCAN+rVV10": 1.68, "rev-vdW-DF2": 1.62, "r²SCAN+rVV10 with spin–orbit coupling": 1.56}, "below_the_conduction_band_eV": {"HSE06": -0.19, "screened hybrid": -0.1, "r²SCAN+rVV10": -0.51, "rev-vdW-DF2": -0.51, "r²SCAN+rVV10 with spin–orbit coupling": -0.52}, "notes_on_the_results": {"caution": ["In HSE06 and the screened hybrid the perfect sheet's own level for trapped electrons is deeper than this one or within 0.2 eV of it, so in this step the defect holds them little better, if at all. At the charge -1 the carrier is lower when spread over the cell in r²SCAN+rVV10, where a higher state that holds it is counted."]}}], "agreement_of_the_methods": "HSE06, r²SCAN+rVV10 and rev-vdW-DF2 agree on the sign of the formation energy from the elements, and span 0.27 eV, or 10% of the largest. HSE06, screened hybrid, r²SCAN+rVV10 and rev-vdW-DF2 agree on its charge at mid-gap. From the vacuum, the 4 functionals' (+2/+1) levels span 0.06 eV, or 4% of HSE06's gap. From the vacuum, the 4 functionals' (+1/0) levels span 0.11 eV, or 7% of HSE06's gap. From the vacuum, the 4 functionals' (0/-1) levels span 0.13 eV, or 8% of HSE06's gap. From the vacuum, the 4 functionals' (-1/-2) levels span 0.06 eV, or 4% of HSE06's gap.", "states": [{"charge": 2, "method": "HSE06", "net_spin_μB": 0, "structure": "One C lies in the sheet's middle plane, in a hollow, with 3 Mo at 1.99 and 2.18 (×2) Å and 4 Te at 2.55 Å.", "Bader_charges_e": ["C -0.97"], "one_electron_levels_in_the_gap_eV": {"HSE06": ["1.02: empty, 54% on Mo, 39% on Te, 7% on C", "1.25: empty, 63% on Mo, 36% on Te", "1.47: empty, 77% on Mo, 23% on Te"], "r²SCAN+rVV10 with spin–orbit coupling": ["0.55 (×2): empty", "0.78 (×2): empty", "0.95 (×2): empty"]}, "charge_correction_eV": 2.6, "nearest_atoms": ["C 0.00 0.00 0.00", "Mo 1.72 -0.99 0.00", "Mo -2.08 -0.63 0.00", "Mo -0.49 2.12 0.00", "Te -0.27 -1.82 -1.76", "Te -0.27 -1.82 1.76", "Te 1.45 1.15 -1.76", "Te 1.45 1.15 1.76", "Te -2.20 1.27 -1.90", "Te -2.20 1.27 1.90", "Mo -0.30 -3.85 0.00", "Mo 3.19 2.19 0.00"]}, {"charge": 1, "method": "HSE06", "net_spin_μB": 1, "structure": "One C lies in the sheet's middle plane, in a hollow, with 3 Mo at 2.03 and 2.19 (×2) Å.", "largest_moments_μB": ["Mo 0.39", "Mo 0.39", "Mo -0.16", "Mo 0.13", "Mo -0.12", "Mo -0.12", "Mo 0.11"], "Bader_charges_e": ["C -0.93"], "one_electron_levels_in_the_gap_eV": {"HSE06": ["0.21: up, filled, 59% on Mo, 34% on Te, 7% on C", "1.50: up, empty, 62% on Mo, 36% on Te", "1.00: down, empty, 55% on Mo, 36% on Te, 9% on C"], "r²SCAN+rVV10 with spin–orbit coupling": ["0.16: filled", "0.53: empty", "1.02: empty"]}, "charge_correction_eV": 0.66, "nearest_atoms": ["C 0.00 0.00 0.00", "Mo 1.76 -1.02 0.00", "Mo -2.03 -0.83 0.00", "Mo -0.29 2.17 0.00", "Te 1.55 1.11 1.76", "Te 1.55 1.11 -1.76", "Te -0.19 -1.90 1.76", "Te -0.19 -1.90 -1.76", "Te -2.07 1.19 -1.84", "Te -2.07 1.19 1.84", "Mo 3.30 2.14 0.00", "Mo -0.21 -3.93 0.00"], "next_states_found": [{"higher_by_eV": {"HSE06": 0.13}, "net_spin_μB": 1, "structure": "One C lies in the sheet's middle plane, in a hollow, with 3 Mo at 2.01, 2.06 and 2.22 Å and 3 Te at 2.54 (×2) and 2.57 Å. Of the host's atoms, these have drawn together: Mo–Mo from 3.51 to 3.03 Å."}]}, {"charge": 0, "method": "HSE06", "net_spin_μB": 0, "structure": "One C lies in the sheet's middle plane, in a hollow, with 3 Mo at 2.16 Å.", "Bader_charges_e": ["C -0.90"], "one_electron_levels_in_the_gap_eV": {"HSE06": ["0.03 (×2): filled, 56% on Mo, 37% on Te, 7% on C"], "r²SCAN+rVV10 with spin–orbit coupling": ["0.04 (×2): filled"]}, "nearest_atoms": ["C 0.00 0.00 0.00", "Mo -1.87 -1.08 0.00", "Mo 0.00 2.16 0.00", "Mo 1.87 -1.08 0.00", "Te -1.79 1.03 1.77", "Te -1.79 1.03 -1.77", "Te 0.00 -2.06 1.76", "Te 0.00 -2.07 -1.76", "Te 1.79 1.03 1.76", "Te 1.79 1.03 -1.76", "Mo -3.54 2.05 0.00", "Mo 3.55 2.05 0.00", "Mo 0.00 -4.10 0.00"], "next_states_found": [{"higher_by_eV": {"HSE06": 0.48}, "net_spin_μB": 0, "structure": "One C lies in the sheet's middle plane, in a hollow, with 3 Mo at 2.01 (×2) and 2.20 Å and 2 Te at 2.53 Å. Of the host's atoms, these have drawn together: Mo–Mo from 3.51 to 2.97 Å and Mo–Mo from 3.51 to 3.12 Å."}]}, {"charge": -1, "method": "HSE06", "net_spin_μB": 1, "structure": "One C lies in the sheet's middle plane, in a hollow, with 3 Mo at 2.03 (×2) and 2.14 Å and 2 Te at 2.56 Å. Of the host's atoms, these have drawn together: Mo–Mo from 3.51 to 2.89 Å and Mo–Mo from 3.51 to 3.12 Å.", "largest_moments_μB": ["Mo 0.77", "Mo -0.75", "Mo 0.69", "Mo 0.48", "Mo -0.20", "Mo -0.13", "Mo 0.13"], "Bader_charges_e": ["C -0.96"], "one_electron_levels_in_the_gap_eV": {"HSE06": ["0.37: up, filled, 66% on Mo, 33% on Te", "0.58: up, filled, 62% on Mo, 35% on Te", "1.43: up, empty, 67% on Mo, 31% on Te", "0.11: down, filled, 71% on Mo, 28% on Te", "0.39: down, filled, 65% on Mo, 33% on Te", "1.32: down, empty, 54% on Mo, 40% on Te, 6% on C"], "r²SCAN+rVV10 with spin–orbit coupling": ["0.39: filled", "0.43: filled", "0.58: filled", "0.89: empty", "0.95: empty"]}, "charge_correction_eV": 0.62, "nearest_atoms": ["C 0.00 0.00 0.00", "Mo -1.98 -0.43 0.00", "Mo 1.76 -1.01 0.00", "Mo -0.54 2.07 0.00", "Te 1.52 1.17 1.71", "Te 1.52 1.17 -1.71", "Te -0.25 -1.96 1.67", "Te -0.25 -1.96 -1.67", "Te -2.12 1.26 2.03", "Te -2.12 1.25 -2.03", "Mo 3.39 2.14 0.00", "Mo -0.10 -4.11 0.00"]}, {"charge": -2, "method": "HSE06", "net_spin_μB": 0, "structure": "One C lies in the sheet's middle plane, in a hollow, with 3 Mo at 2.04 (×2) and 2.06 Å. Of the host's atoms, these have drawn together: Mo–Mo from 3.51 to 2.83 Å and Mo–Mo from 3.51 to 3.13 Å (×2).", "largest_moments_μB": ["Mo -0.76", "Mo -0.76", "Mo 0.73", "Mo 0.73", "Mo 0.08", "Mo 0.08", "Mo -0.08"], "Bader_charges_e": ["C -0.94"], "one_electron_levels_in_the_gap_eV": {"HSE06": ["0.09: up, filled, 68% on Mo, 30% on Te", "0.38: up, filled, 66% on Mo, 34% on Te", "0.70: up, filled, 58% on Mo, 37% on Te, 6% on C", "0.42: down, filled, 66% on Mo, 33% on Te", "0.61: down, filled, 60% on Mo, 36% on Te", "1.53: down, empty, 68% on Mo, 31% on Te"], "r²SCAN+rVV10 with spin–orbit coupling": ["0.50 (×2): filled", "0.67 (×2): filled"]}, "charge_correction_eV": 2.55, "nearest_atoms": ["C 0.00 0.00 0.00", "Mo -1.97 -0.49 0.00", "Mo -0.56 1.96 0.00", "Mo 1.78 -1.03 0.00", "Te -0.21 -1.98 -1.67", "Te -0.21 -1.98 1.67", "Te 1.60 1.17 -1.67", "Te 1.60 1.17 1.67", "Te -2.09 1.21 -2.06", "Te -2.09 1.21 2.05", "Mo -0.05 -4.12 0.00", "Mo 3.55 2.11 0.00"], "next_states_found": [{"higher_by_eV": {"HSE06": 0.12}, "net_spin_μB": 2, "structure": "One C lies in the sheet's middle plane, in a hollow, with 3 Mo at 2.01, 2.03 and 2.13 Å. Of the host's atoms, these have drawn together: Mo–Mo from 3.51 to 2.90 Å and Mo–Mo from 3.51 to 3.15 Å. Its moments are opposed (a broken-symmetry state), so this isn't a true gap between multiplets."}]}], "lowest_neutral_shapes_of_the_search": [{"method": "r²SCAN+rVV10, roughly, in the small cell", "above_the_lowest_eV": 0.0, "net_spin_μB": 0, "structure": "One C lies in the sheet's middle plane, in a hollow, with 3 Mo at 2.16 Å."}, {"method": "r²SCAN+rVV10, roughly, in the small cell", "above_the_lowest_eV": 0.38, "net_spin_μB": 0, "structure": "One C lies in the sheet's middle plane, in a hollow, with 3 Mo at 2.02 (×2) and 2.19 Å. Of the host's atoms, these have drawn together: Mo–Mo from 3.54 to 3.00 Å and Mo–Mo from 3.54 to 3.15 Å."}, {"method": "r²SCAN+rVV10, roughly, in the small cell", "above_the_lowest_eV": 0.93, "net_spin_μB": 0, "structure": "One C lies in the sheet's middle plane, bridging two atoms, with 2 Mo at 1.97 Å and 2 Te at 2.30 Å."}, {"method": "r²SCAN+rVV10, roughly, in the small cell", "above_the_lowest_eV": 2.06, "net_spin_μB": 0, "structure": "One C lies 1.38 Å from the sheet's middle plane, in line with a site of Mo along the normal, with 1 Mo at 1.94 Å and 3 Te at 2.14 and 2.24 (×2) Å. Of the host's atoms, these have drawn together: Mo–Mo from 3.54 to 2.91 Å (×2). Of the host's atoms, these have drawn apart: Mo–Te from 2.72 to 3.76 Å."}], "run_times": ["r²SCAN+rVV10 single point in our DFT code (36 atoms): 14 s on 4 vCPUs (AMD EPYC).", "r²SCAN+rVV10 rough relaxations of the search, up to eight in turn, in our DFT code, 18 runs (37 atoms): 49 to 2,023 s each on 4 vCPUs (AMD EPYC, Intel Xeon).", "relaxations with a learned potential, and not DFT (37 atoms): 8 s on one shared H100.", "relaxations with the learned potential PET-MAD, and not DFT (37 atoms): 109 s on 16 vCPUs (AMD EPYC).", "r²SCAN+rVV10 single point in our DFT code, 7 runs (108 to 109 atoms): 43 to 193 s each on 16 vCPUs (AMD EPYC, Intel Xeon).", "r²SCAN+rVV10 relaxation in our DFT code, 12 runs (109 atoms): 80 to 972 s each on 16 vCPUs (AMD EPYC).", "HSE06 single point in our DFT code (108 atoms): 14 s on one H100.", "HSE06 relaxation in our DFT code, 11 runs (109 atoms): 11 to 39 s each on one H200.", "HSE06 relaxation in our DFT code, 2 runs (109 atoms): 606 to 3,681 s each on 16 vCPUs (Intel Xeon).", "HSE06 relaxation in our DFT code, 3 runs (109 atoms): 16 to 52 s each on one H100.", "HSE06 search for a lower electronic state in our DFT code, 3 runs (109 atoms): 50 to 61 s each on one H200.", "r²SCAN+rVV10 search for a lower electronic state in our DFT code, 5 runs (109 atoms): 473 to 1,148 s each on 16 vCPUs (AMD EPYC).", "screened hybrid single point in our DFT code (108 atoms): 31 s on one H200.", "screened hybrid single point with a search for a lower electronic state in our DFT code, 4 runs (109 atoms): 49 to 177 s each on one H100.", "rev-vdW-DF2 single point in our DFT code (108 atoms): 26 s on 16 vCPUs (AMD EPYC).", "rev-vdW-DF2 relaxation with a search for a lower electronic state in our DFT code, 5 runs (109 atoms): 86 to 390 s each on 16 vCPUs (AMD EPYC).", "r²SCAN+rVV10 spin–orbit single point in our DFT code (108 atoms): 15 s on one H200.", "r²SCAN+rVV10 spin–orbit single point with a search for a lower electronic state in our DFT code, 4 runs (109 atoms): 23 to 78 s each on one H200.", "screened hybrid single point with a search for a lower electronic state in our DFT code (109 atoms): 145 s on one H200.", "HSE06 search for a lower electronic state in our DFT code, 2 runs (109 atoms): 55 to 64 s each on one H100.", "r²SCAN+rVV10 spin–orbit single point with a search for a lower electronic state in our DFT code (109 atoms): 24 s on one H100."]}